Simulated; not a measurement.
{"formula": "CuInW2O8", "space_group": "C2/c", "property": "infrared spectrum", "method": {"name": "r²SCAN, from the harmonic vibrations at Γ and the Born charges", "program": "dft", "known_error": "In our tests of r²SCAN on 200 measured infrared and Raman lines of 41 crystals, half of the frequencies were within 1.6% and nine in ten within 7%, soft ones worst, but no intensity was compared with a measurement."}, "notes": ["By symmetry, the optical modes are 17Ag + 19Bg, seen in Raman spectra alone; and 16Au + 17Bu, seen in infrared spectra alone.", "Only a few kinds of bond are examined in naming a mode's motion, so it may also stretch others.", "The lines are at their harmonic, transverse frequencies. Stability away from Γ wasn't calculated. Intensities are areas, averaged over directions and for a mole of the formula as it's written. A relative one has the largest as 100, and is null where symmetry forbids the line. Brackets give the direction of the field that is absorbed. Only the main shares of the kinetic energy are given.", "The values leave out spin–orbit coupling.", "The remaining notes are on the crystal's structure and ground state.", "r²SCAN puts Cu's and Ag's filled d levels too high, so such a compound's gap is typically 0.8 to 1.5 eV too narrow, and can close."], "structure": {"cell": {"a": 9.583, "b": 11.667, "c": 4.97, "beta": 91.46}, "sites": [["Cu", "4e", 0, 0.1554, 0.25], ["In", "4e", 0, 0.6619, 0.25], ["W", "8f", 0.2412, 0.0883, 0.7474], ["O", "8f", 0.1187, 0.1877, 0.5963], ["O", "8f", 0.1292, 0.3178, 0.1024], ["O", "8f", 0.1454, 0.4474, 0.5618], ["O", "8f", 0.1419, 0.0502, 0.0563]], "relaxed_in": "r²SCAN", "starting_structure": "a measured one from the Crystallography Open Database"}, "values": {"infrared_active_lines": 33, "strongest_line_cm-1": 745, "its_intensity_km_per_mol": 2682, "total_intensity_km_per_mol": 12478, "highest_polar_longitudinal_frequency_cm-1": 853, "lines": [{"frequency_cm-1": 66, "symmetry": "Ag", "relative_intensity": null, "raman_active": true, "kinetic_energy": "W 34%, Cu 32%, In 26%"}, {"frequency_cm-1": 74, "symmetry": "Bg", "relative_intensity": null, "raman_active": true, "kinetic_energy": "W 69%, In 16%"}, {"frequency_cm-1": 87, "symmetry": "Bg", "relative_intensity": null, "raman_active": true, "kinetic_energy": "W 60%, Cu 23%"}, {"frequency_cm-1": 91, "symmetry": "Ag", "relative_intensity": null, "raman_active": true, "kinetic_energy": "W 76%, O 20%"}, {"frequency_cm-1": 106, "symmetry": "Au (∥ b)", "relative_intensity": 0, "raman_active": false, "kinetic_energy": "Cu 78%, W 16%"}, {"frequency_cm-1": 107, "symmetry": "Ag", "relative_intensity": null, "raman_active": true, "kinetic_energy": "Cu 47%, W 28%, In 21%"}, {"frequency_cm-1": 114, "symmetry": "Au (∥ b)", "relative_intensity": 0, "raman_active": false, "kinetic_energy": "W 76%"}, {"frequency_cm-1": 118, "symmetry": "Bg", "relative_intensity": null, "raman_active": true, "kinetic_energy": "Cu 48%, In 37%"}, {"frequency_cm-1": 119, "symmetry": "Bu (⊥ b)", "relative_intensity": 0, "raman_active": false, "kinetic_energy": "Cu 75%"}, {"frequency_cm-1": 126, "symmetry": "Bg", "relative_intensity": null, "raman_active": true, "kinetic_energy": "Cu 63%, In 19%"}, {"frequency_cm-1": 142, "symmetry": "Bu (⊥ b)", "relative_intensity": 4, "raman_active": false, "kinetic_energy": "O 32%, In 25%, W 24%"}, {"frequency_cm-1": 144, "symmetry": "Ag", "relative_intensity": null, "raman_active": true, "kinetic_energy": "W 60%, O 17%"}, {"frequency_cm-1": 146, "symmetry": "Bu (⊥ b)", "relative_intensity": 1, "raman_active": false, "kinetic_energy": "W 53%, In 23%"}, {"frequency_cm-1": 154, "symmetry": "Bg", "relative_intensity": null, "raman_active": true, "kinetic_energy": "Cu 42%, W 34%, In 18%"}, {"frequency_cm-1": 156, "symmetry": "Bu (⊥ b)", "relative_intensity": 4, "raman_active": false, "kinetic_energy": "Cu 62%, In 26%"}, {"frequency_cm-1": 165, "symmetry": "Au (∥ b)", "relative_intensity": 5, "raman_active": false, "kinetic_energy": "In 71%, W 23%"}, {"frequency_cm-1": 175, "symmetry": "Bg", "relative_intensity": null, "raman_active": true, "kinetic_energy": "O 77%, W 19%"}, {"frequency_cm-1": 182, "symmetry": "Bg", "relative_intensity": null, "raman_active": true, "kinetic_energy": "In 64%, W 19%"}, {"frequency_cm-1": 186, "symmetry": "Au (∥ b)", "relative_intensity": 0, "raman_active": false, "kinetic_energy": "O 50%, W 49%"}, {"frequency_cm-1": 193, "symmetry": "Ag", "relative_intensity": null, "raman_active": true, "kinetic_energy": "W 48%, In 34%"}, {"frequency_cm-1": 195, "symmetry": "Bu (⊥ b)", "relative_intensity": 4, "raman_active": false, "kinetic_energy": "In 51%, W 23%, O 21%"}, {"frequency_cm-1": 222, "symmetry": "Bu (⊥ b)", "relative_intensity": 13, "raman_active": false, "kinetic_energy": "O 87%"}, {"frequency_cm-1": 237, "symmetry": "Au (∥ b)", "relative_intensity": 1, "raman_active": false, "kinetic_energy": "O 72%, W 26%"}, {"frequency_cm-1": 239, "symmetry": "Bg", "relative_intensity": null, "raman_active": true, "kinetic_energy": "O 62%, W 27%"}, {"frequency_cm-1": 248, "symmetry": "Ag", "relative_intensity": null, "raman_active": true, "kinetic_energy": "O 93%"}, {"frequency_cm-1": 250, "symmetry": "Bu (⊥ b)", "relative_intensity": 11, "raman_active": false, "kinetic_energy": "O 88%"}, {"frequency_cm-1": 253, "symmetry": "Au (∥ b)", "relative_intensity": 0, "raman_active": false, "kinetic_energy": "O 97%"}, {"frequency_cm-1": 268, "symmetry": "Bu (⊥ b)", "relative_intensity": 22, "raman_active": false, "kinetic_energy": "O 71%, W 22%"}, {"frequency_cm-1": 274, "symmetry": "Ag", "relative_intensity": null, "raman_active": true, "kinetic_energy": "O 94%"}, {"frequency_cm-1": 275, "symmetry": "Bg", "relative_intensity": null, "raman_active": true, "kinetic_energy": "O 56%, W 23%, In 20%"}, {"frequency_cm-1": 294, "symmetry": "Au (∥ b)", "relative_intensity": 6, "raman_active": false, "kinetic_energy": "O 89%"}, {"frequency_cm-1": 300, "symmetry": "Bg", "relative_intensity": null, "raman_active": true, "kinetic_energy": "O 99%"}, {"frequency_cm-1": 300, "symmetry": "Bu (⊥ b)", "relative_intensity": 29, "raman_active": false, "kinetic_energy": "O 80%, In 16%"}, {"frequency_cm-1": 314, "symmetry": "Ag", "relative_intensity": null, "raman_active": true, "kinetic_energy": "O 89%"}, {"frequency_cm-1": 335, "symmetry": "Au (∥ b)", "relative_intensity": 0, "raman_active": false, "kinetic_energy": "O 92%"}, {"frequency_cm-1": 337, "symmetry": "Bu (⊥ b)", "relative_intensity": 0, "raman_active": false, "kinetic_energy": "O 98%"}, {"frequency_cm-1": 348, "symmetry": "Au (∥ b)", "relative_intensity": 19, "raman_active": false, "kinetic_energy": "O 86%"}, {"frequency_cm-1": 353, "symmetry": "Ag", "relative_intensity": null, "raman_active": true, "kinetic_energy": "O 97%"}, {"frequency_cm-1": 357, "symmetry": "Bg", "relative_intensity": null, "raman_active": true, "kinetic_energy": "O 97%"}, {"frequency_cm-1": 368, "symmetry": "Ag", "relative_intensity": null, "raman_active": true, "kinetic_energy": "O 96%"}, {"frequency_cm-1": 392, "symmetry": "Bg", "relative_intensity": null, "raman_active": true, "kinetic_energy": "O 89%"}, {"frequency_cm-1": 393, "symmetry": "Ag", "relative_intensity": null, "raman_active": true, "kinetic_energy": "O 98%"}, {"frequency_cm-1": 412, "symmetry": "Bu (⊥ b)", "relative_intensity": 1, "raman_active": false, "kinetic_energy": "O 92%"}, {"frequency_cm-1": 427, "symmetry": "Bg", "relative_intensity": null, "raman_active": true, "kinetic_energy": "O 97%"}, {"frequency_cm-1": 429, "symmetry": "Au (∥ b)", "relative_intensity": 10, "raman_active": false, "kinetic_energy": "O 97%"}, {"frequency_cm-1": 453, "symmetry": "Ag", "relative_intensity": null, "raman_active": true, "kinetic_energy": "O 97%"}, {"frequency_cm-1": 456, "symmetry": "Bu (⊥ b)", "relative_intensity": 9, "raman_active": false, "kinetic_energy": "O 96%"}, {"frequency_cm-1": 472, "symmetry": "Bg", "relative_intensity": null, "raman_active": true, "kinetic_energy": "O 90%", "motion": "stretches W–O"}, {"frequency_cm-1": 488, "symmetry": "Au (∥ b)", "relative_intensity": 8, "raman_active": false, "kinetic_energy": "O 97%", "motion": "stretches W–O"}, {"frequency_cm-1": 499, "symmetry": "Au (∥ b)", "relative_intensity": 13, "raman_active": false, "kinetic_energy": "O 97%"}, {"frequency_cm-1": 499, "symmetry": "Bg", "relative_intensity": null, "raman_active": true, "kinetic_energy": "O 98%"}, {"frequency_cm-1": 524, "symmetry": "Bu (⊥ b)", "relative_intensity": 54, "raman_active": false, "kinetic_energy": "O 94%", "motion": "stretches W–O"}, {"frequency_cm-1": 534, "symmetry": "Ag", "relative_intensity": null, "raman_active": true, "kinetic_energy": "O 99%", "motion": "stretches W–O"}, {"frequency_cm-1": 568, "symmetry": "Bu (⊥ b)", "relative_intensity": 63, "raman_active": false, "kinetic_energy": "O 96%", "motion": "stretches W–O"}, {"frequency_cm-1": 600, "symmetry": "Ag", "relative_intensity": null, "raman_active": true, "kinetic_energy": "O 93%", "motion": "stretches W–O"}, {"frequency_cm-1": 643, "symmetry": "Au (∥ b)", "relative_intensity": 48, "raman_active": false, "kinetic_energy": "O 96%", "motion": "stretches W–O"}, {"frequency_cm-1": 657, "symmetry": "Bg", "relative_intensity": null, "raman_active": true, "kinetic_energy": "O 97%", "motion": "stretches W–O"}, {"frequency_cm-1": 662, "symmetry": "Bg", "relative_intensity": null, "raman_active": true, "kinetic_energy": "O 94%", "motion": "stretches W–O"}, {"frequency_cm-1": 671, "symmetry": "Bu (⊥ b)", "relative_intensity": 8, "raman_active": false, "kinetic_energy": "O 97%", "motion": "stretches W–O"}, {"frequency_cm-1": 675, "symmetry": "Au (∥ b)", "relative_intensity": 10, "raman_active": false, "kinetic_energy": "O 96%", "motion": "stretches W–O"}, {"frequency_cm-1": 692, "symmetry": "Ag", "relative_intensity": null, "raman_active": true, "kinetic_energy": "O 97%", "motion": "stretches W–O"}, {"frequency_cm-1": 736, "symmetry": "Ag", "relative_intensity": null, "raman_active": true, "kinetic_energy": "O 89%", "motion": "stretches W–O"}, {"frequency_cm-1": 745, "symmetry": "Bu (⊥ b)", "relative_intensity": 100, "raman_active": false, "kinetic_energy": "O 90%", "motion": "stretches W–O"}, {"frequency_cm-1": 758, "symmetry": "Bg", "relative_intensity": null, "raman_active": true, "kinetic_energy": "O 92%", "motion": "stretches W–O"}, {"frequency_cm-1": 822, "symmetry": "Bu (⊥ b)", "relative_intensity": 11, "raman_active": false, "kinetic_energy": "O 96%", "motion": "stretches W–O"}, {"frequency_cm-1": 825, "symmetry": "Au (∥ b)", "relative_intensity": 7, "raman_active": false, "kinetic_energy": "O 99%", "motion": "stretches W–O"}, {"frequency_cm-1": 825, "symmetry": "Bg", "relative_intensity": null, "raman_active": true, "kinetic_energy": "O 99%", "motion": "stretches W–O"}, {"frequency_cm-1": 845, "symmetry": "Au (∥ b)", "relative_intensity": 0, "raman_active": false, "kinetic_energy": "O 94%", "motion": "stretches W–O"}, {"frequency_cm-1": 866, "symmetry": "Ag", "relative_intensity": null, "raman_active": true, "kinetic_energy": "O 97%", "motion": "stretches W–O"}]}, "ground_state": {"method": "r²SCAN", "program": "dft", "energy_above_hull_meV_per_atom": 0, "magnetic_order": "none"}, "notes_on_the_results": {"notes": ["The Born charges, as means over directions and each element's atoms, are 0.83 for Cu, 4.36 for In, 6.44 for W and −2.26 for O. A line's dipole needn't follow from the mean Born charges, since their principal values run from 0.37 to 1.16 for Cu, from 4.95 to 7.76 for W and from −4.88 to −0.85 for O."]}, "run_times": {"this_property": ["r²SCAN DFPT Γ-point phonons, permittivity and Born charges with their ground state (24 atoms, 80 k-points, further k-points of its own for the field's response): 4.9 min on 16 vCPUs (AMD EPYC)."]}}